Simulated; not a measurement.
{"formula": "LuPO4", "space_group": "I4_1/amd", "property": "spin–orbit splittings at the band edges", "method": {"name": "r²SCAN with spin–orbit coupling", "program": "dft", "known_error": "In our tests on 11 semiconductors with no atom heavier than tellurium, r²SCAN's split-off energies were typically 5% under the measured ones (in Carrier and Wei, arXiv:cond-mat/0403409), while its gaps are usually too narrow, and its spin splittings have had only one test against measurement (Sakano et al., arXiv:1205.3005)."}, "notes": ["The bands, and so the gap, were made self-consistent with spin–orbit coupling, with no atom moved.", "The crystal has an inversion, which with time reversal keeps every level twofold, so no band's spins are split.", "r²SCAN puts lutetium's filled 4f level too high, so it may form the valence top here or mix into it, where a real crystal's doesn't.", "The remaining notes are on the crystal's structure and ground state.", "The gap in r²SCAN is typically 20 to 30% too narrow, by our tests."], "values": {"r²SCAN_gap_without_the_coupling_eV": 6.87, "r²SCAN_gap_with_the_coupling_eV": 6.87, "valence_top_at": "Γ", "conduction_bottom_at": "Γ", "valence_spin_splitting_meV": 0, "valence_spin_splitting_coefficient_α_eV_Å": 0, "conduction_spin_splitting_meV": 0, "conduction_spin_splitting_coefficient_α_eV_Å": 0}, "measured": ["Measured: band gap 8.3 eV.", "Measured: optical gap 8.6 eV (host exciton creation energy)."], "structure": {"origin_choice": 2, "cell": {"a": 6.796, "c": 5.955}, "sites": [["Lu", "4a", 0, 0.75, 0.125], ["P", "4b", 0, 0.25, 0.375], ["O", "16h", 0, 0.0733, 0.213]], "relaxed_in": "r²SCAN", "starting_structure": "a measured one from the Crystallography Open Database"}, "ground_state": {"method": "r²SCAN", "program": "dft", "energy_above_hull_meV_per_atom": 0, "magnetic_order": "none"}, "notes_on_the_results": {"notes": ["Without the coupling, neither edge is a threefold level that lies clear of the other bands, so no split-off energy is given."]}, "run_times": {"this_property": ["r²SCAN+SOC single point with band energies (12 atoms, 4×4×4 k-mesh, with a search for the band edges over many further k-points): 6 s on 16 vCPUs (AMD EPYC)."]}}